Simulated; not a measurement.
{"formula": "CsK2Sb2Br9", "space_group": "P-3m1", "property": "electric field gradients and quadrupole couplings", "method": {"name": "r²SCAN+rVV10", "program": "dft", "known_error": "In our tests on 74 crystals, 83 quadrupole couplings of various elements lay typically 10% from the measured ones, and within 25% four times in five, though small ones can be far off."}, "notes": ["The gradients are for atoms at rest. Vzz is the tensor's principal value of largest size. A coupling is the size of eQVzz/h, for the isotope's tabulated quadrupole moment Q (Stone, IAEA, INDC(NDS)-0833, 2021). A site's number counts its element's sites in the structure's order.", "Spin–orbit coupling is left out, which can move the gradients at and beside Sb. In our tests it moved some heavy elements' by next to nothing, and Bi's in Bi₂Se₃ by over half.", "The remaining notes are on the crystal's structure and ground state.", "The gap of a halide in r²SCAN+rVV10 is typically 25 to 35% too narrow, by our tests.", "With spin–orbit coupling a gap in r²SCAN+rVV10 is usually too narrow, so it needn't be nearer the real one than the gap without."], "values": {"sites": {"Cs": {"Vzz_1e21_V_per_m2": 0.89, "asymmetry": 0.0, "isotope": "133Cs", "quadrupole_coupling_size_MHz": 0.074, "highest_NQR_line_MHz": 0.016}, "K": {"Vzz_1e21_V_per_m2": -0.042, "asymmetry": 0.0, "isotope": "39K", "quadrupole_coupling_size_MHz": 0.061, "highest_NQR_line_MHz": 0.03}, "Sb": {"Vzz_1e21_V_per_m2": -3.9, "asymmetry": 0.0, "isotope": "121Sb", "quadrupole_coupling_size_MHz": 51.2, "highest_NQR_line_MHz": 15.3}, "Br1": {"Vzz_1e21_V_per_m2": 27.2, "asymmetry": 0.01, "Vzz_axis": "towards a neighbouring Sb", "isotope": "79Br", "quadrupole_coupling_size_MHz": 203, "highest_NQR_line_MHz": 101}, "Br2": {"Vzz_1e21_V_per_m2": 29.5, "asymmetry": 0.02, "Vzz_axis": "towards a neighbouring Sb", "isotope": "79Br", "quadrupole_coupling_size_MHz": 220, "highest_NQR_line_MHz": 110}}}, "structure": {"cell": {"a": 7.762, "c": 9.549}, "sites": [["Cs", "1a", 0, 0, 0], ["K", "2d", "1/3", "2/3", 0.3452], ["Sb", "2d", "1/3", "2/3", 0.8076], ["Br", "3e", 0.5, 0, 0], ["Br", "6i", 0.1675, 0.8325, 0.655]], "relaxed_in": "r²SCAN+rVV10", "starting_structure": "a calculated one, made by putting other elements into a structure from the Materials Project or the Crystallography Open Database and relaxing it with the learned potential PET-OMat"}, "ground_state": {"method": "r²SCAN+rVV10", "program": "dft", "energy_above_hull_meV_per_atom": 32, "magnetic_order": "none"}, "notes_on_the_results": {"notes": ["By Löwdin's projections, Br1's p orbital along the axis of Vzz holds 1.63 electrons, and the two across it 1.91 each on average; Br2's p orbital along the axis of Vzz holds 1.59 electrons, and the two across it 1.92 each on average. These counts move charge from anions to cations, so they compare only between sites with like neighbours, and to about 0.03 electron. In our tests such counts followed large changes of a gradient, but not always those of about 10%."]}, "run_times": {"this_property": ["r²SCAN+rVV10 single point with electric field gradients (14 atoms, 100 k-points): 29 s on 4 vCPUs (Intel Xeon).", "r²SCAN+rVV10 single point (14 atoms, 100 k-points): 52 s on 4 vCPUs (Intel Xeon).", "Together these used 5.4 vCPU-minutes."]}}